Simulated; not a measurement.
{"formula": "Y2AuZn7", "space_group": "P-4m2", "property": "Mössbauer parameters", "of": {"nucleus": "197Au"}, "method": {"name": "r²SCAN", "program": "dft", "known_error": "Those of linear gold(I) were 11 to 38% too small, and those of square-planar gold(III) up to 1.9 mm/s off, most of all where the measured one is near zero."}, "notes": ["Spin–orbit coupling is left out, which can move the gradients at and beside Au. In our tests it moved some heavy elements' by next to nothing, and Bi's in Bi₂Se₃ by over half.", "The line was fitted to shifts from −1.47 to +2.45 mm/s, so one outside that range may be further off."], "structure": {"cell": {"a": 4.128, "c": 10.576}, "sites": [["Y", "2g", 0, 0.5, 0.2554], ["Au", "1a", 0, 0, 0], ["Zn", "1b", 0.5, 0.5, 0], ["Zn", "1c", 0.5, 0.5, 0.5], ["Zn", "1d", 0, 0, 0.5], ["Zn", "2g", 0, 0.5, 0.6309], ["Zn", "2g", 0, 0.5, 0.8571]], "relaxed_in": "r²SCAN", "starting_structure": "a calculated one from the Alexandria database"}, "values": {"sites": {"Au": {"isomer_shift_mm_per_s": null, "quadrupole_splitting_mm_per_s": -1.52, "Vzz_1e21_V_per_m2": -14.3, "asymmetry": 0, "Vzz_axis": "along c"}}}, "ground_state": {"method": "r²SCAN", "program": "dft", "energy_above_hull_meV_per_atom": 47, "magnetic_order": "none"}, "notes_on_the_results": {"notes": ["The parameters are for atoms at rest. Velocities are for the γ ray of 77.3 keV. The splitting has the sign of eQVzz, for the ground level's tabulated quadrupole moment Q of +547 mb (Stone, IAEA, INDC(NDS)-0833, 2021).", "At Au the isomer shift comes out as +3.84 mm/s.", "At Au, a coarser mesh of k-points changes the quadrupole splitting by 0.10 mm/s.", "By Löwdin's projections in the DFT code, Au's d orbitals hold 9.73 electrons, and dxy + dx²−y² − (dxz + dyz)/2 − dz² is +0.02, with z along the axis of Vzz. These counts move charge from anions to cations, so they compare only between sites with like neighbours, and to about 0.03 electron. A positive imbalance makes Vzz more positive, but uneven p orbitals, which aren't counted, often outweigh it.", "The isomer shift is against a source in Pt, from the density at the nucleus by a straight line that is fitted to the measured shifts of 12 sites. It misses those by nearly a fifth of their range, so the shift isn't given as a value."]}, "run_times": {"this_property": ["r²SCAN single point with electric field gradients (10 atoms, 2,250 k-points): 2.0 min on 4 vCPUs (Intel Xeon).", "r²SCAN single point with electric field gradients on a coarser k-mesh as a check (10 atoms, 968 k-points): 43 s on 4 vCPUs (Intel Xeon).", "r²SCAN single point (10 atoms, 486 k-points): 40 s on 4 vCPUs (AMD EPYC).", "Together these used 14 vCPU-minutes."]}}